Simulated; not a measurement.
{"material": "amorphous Hf₀.₇Si₀.₃O₁.₄₅N₀.₃₆ on GaN", "family": "amorphous insulators on GaN and silicon carbide", "design": {"channel": "GaN", "host": "Hf", "guest": "Si", "share": 0.3, "nitrogen": 0.2}, "what": "one periodic stack of amorphous Hf₀.₇Si₀.₃O₁.₄₅N₀.₃₆ and GaN(0001), with two interfaces", "formula": "Ga120Hf28H18N136O65Si12", "method": "Quenched from the melt with the learned potential PET-MAD, and partly relaxed in r²SCAN with the channel's inner planes held. The barriers use this stack's line-up, HSE06 edges for the channel, and dielectric-dependent PBE0 edges for the vibrating glass. The channel is two mirrored halves, whose backs are capped with hydrogen and face each other across a gap.", "check_against_measurements": {"summary": "Barriers for holes were compared with 18 photoemission values from three groups, mostly of simple oxides on GaN. A change of insulator within one group's values was 0.63 eV off, against 1.03 eV for predicting no change, but among the metal oxides alone it was hardly better than predicting no change. Barriers for electrons failed the same check (1.6 eV off, no better than no change), and oxynitrides, the interface's own dipole and the other properties are unchecked.", "properties": {"barrier for holes": {"bar": "missed, with an error in a change of 0.63 eV, where 0.5 was allowed and predicting no change gives 1.03", "least_change_taken_as_resolved": "0.65 eV"}}, "failed": {"barrier for electrons": "an error in a change of 1.63 eV, against a bar of 0.50 and 1.60 for predicting no change"}}, "known_limit": "Against 12 measured cases on GaN and SiC, ten of this method's conduction edges were within about 0.8 eV, as often high as low. MgO's was about 3 eV too low, and that of an oxide of Al and Ti 1.5 eV too high. So a change in the barrier for electrons between insulators was no better than predicting none.", "caveats": ["By our own rule, a cell is partly crystallised if its cations' strongest Bragg peak is over half a perfect crystal's. Glassy ones have 0.15 to 0.4 of it, and some lie between.", "The hybrid's gaps of these glasses can miss those of real films by about 2 eV either way. Silica's is 9.9 eV against a measured 8.9 (Afanas'ev and Stesmans, 2000), and MgO's barriers on GaN are 2.3 eV for holes and 0.1 for electrons, against a measured 1.2 and 2.8 (Supardan and colleagues, 2019)."], "against_photoemission": "This very pair wasn't compared. In the check's HfO₂ on GaN, the barrier for holes is 0.31 eV above the median of 2 series of measurements (whose values span 1.3 eV). Nitrogen moves the valence edge, and this design may miss by another amount.", "quench_ps": 13.8, "partly_crystallised": false, "strongest_bragg_peak_of_the_cations": 0.287, "barriers_ev": {"electrons": 1.934, "holes": 0.178}, "r2scan_gap_at_one_k_point_ev": 1.649, "largest_force_left_ev_angstrom": 0.067, "structure_from_learned_potential": {"lattice_angstrom": [[9.567, 5.524, 0.0], [-9.567, 5.524, 0.0], [0.0, 0.0, 44.748]], "sites_fractional": [["Ga", 0.991, 0.4922, 0.6273], ["Ga", 0.1603, 0.8281, 0.6244], ["Ga", 0.0001, 0.0043, 0.6257], ["Ga", 0.1651, 0.3295, 0.625], ["Ga", 0.3209, 0.6607, 0.6292], ["Ga", 0.3309, 0.1644, 0.6242], ["Ga", 0.5034, 0.4968, 0.6261], ["Ga", 0.6617, 0.8334, 0.6268], ["Ga", 0.4995, 0.9996, 0.6274], ["Ga", 0.664, 0.3332, 0.6306], ["Ga", 0.8264, 0.6672, 0.6255], ["Ga", 0.8317, 0.1677, 0.6284], ["N", 0.1585, 0.6599, 0.6127], ["N", 0.331, 0.9951, 0.6131], ["N", 0.1664, 0.1644, 0.6101], ["N", 0.335, 0.5017, 0.6143], ["N", 0.4912, 0.8284, 0.6144], ["N", 0.4989, 0.3285, 0.6122], ["N", 0.6635, 0.6709, 0.6115], ["N", 0.8296, 0.9992, 0.6133], ["N", 0.6647, 0.1673, 0.6134], ["N", 0.8259, 0.4997, 0.6136], ["N", 0.9958, 0.833, 0.6116], ["N", 0.9979, 0.3291, 0.6122], ["Ga", 0.1656, 0.665, 0.5689], ["Ga", 0.3336, 0.9995, 0.5688], ["Ga", 0.1665, 0.1663, 0.5676], ["Ga", 0.334, 0.5008, 0.5696], ["Ga", 0.4985, 0.8324, 0.5696], ["Ga", 0.5011, 0.333, 0.5688], ["Ga", 0.6667, 0.6677, 0.5684], ["Ga", 0.8329, 0.0003, 0.5693], ["Ga", 0.6669, 0.1675, 0.5697], ["Ga", 0.8317, 0.4994, 0.5695], ["Ga", 0.9991, 0.8334, 0.5684], ["Ga", 0.9992, 0.3322, 0.5689], ["N", 0.0, 0.5, 0.5547], ["N", 0.1667, 0.8333, 0.5547], ["N", 0.0, 0.0, 0.5547], ["N", 0.1667, 0.3333, 0.5547], ["N", 0.3333, 0.6667, 0.5547], ["N", 0.3333, 0.1667, 0.5547], ["N", 0.5, 0.5, 0.5547], ["N", 0.6667, 0.8333, 0.5547], ["N", 0.5, 0.0, 0.5547], ["N", 0.6667, 0.3333, 0.5547], ["N", 0.8333, 0.6667, 0.5547], ["N", 0.8333, 0.1667, 0.5547], ["Ga", 0.0, 0.5, 0.5109], ["Ga", 0.1667, 0.8333, 0.5109], ["Ga", 0.0, 0.0, 0.5109], ["Ga", 0.1667, 0.3333, 0.5109], ["Ga", 0.3333, 0.6667, 0.5109], ["Ga", 0.3333, 0.1667, 0.5109], ["Ga", 0.5, 0.5, 0.5109], ["Ga", 0.6667, 0.8333, 0.5109], ["Ga", 0.5, 0.0, 0.5109], ["Ga", 0.6667, 0.3333, 0.5109], ["Ga", 0.8333, 0.6667, 0.5109], ["Ga", 0.8333, 0.1667, 0.5109], ["N", 0.1667, 0.6667, 0.4966], ["N", 0.3333, 1.0, 0.4966], ["N", 0.1667, 0.1667, 0.4966], ["N", 0.3333, 0.5, 0.4966], ["N", 0.5, 0.8333, 0.4966], ["N", 0.5, 0.3333, 0.4966], ["N", 0.6667, 0.6667, 0.4966], ["N", 0.8333, 1.0, 0.4966], ["N", 0.6667, 0.1667, 0.4966], ["N", 0.8333, 0.5, 0.4966], ["N", 0.0, 0.8333, 0.4966], ["N", 1.0, 0.3333, 0.4966], ["Ga", 0.1667, 0.6667, 0.4529], ["Ga", 0.3333, 1.0, 0.4529], ["Ga", 0.1667, 0.1667, 0.4529], ["Ga", 0.3333, 0.5, 0.4529], ["Ga", 0.5, 0.8333, 0.4529], ["Ga", 0.5, 0.3333, 0.4529], ["Ga", 0.6667, 0.6667, 0.4529], ["Ga", 0.8333, 1.0, 0.4529], ["Ga", 0.6667, 0.1667, 0.4529], ["Ga", 0.8333, 0.5, 0.4529], ["Ga", 0.0, 0.8333, 0.4529], ["Ga", 1.0, 0.3333, 0.4529], ["N", 0.0, 0.5, 0.4386], ["N", 0.1667, 0.8333, 0.4386], ["N", 0.0, 0.0, 0.4386], ["N", 0.1667, 0.3333, 0.4386], ["N", 0.3333, 0.6667, 0.4386], ["N", 0.3333, 0.1667, 0.4386], ["N", 0.5, 0.5, 0.4386], ["N", 0.6667, 0.8333, 0.4386], ["N", 0.5, 0.0, 0.4386], ["N", 0.6667, 0.3333, 0.4386], ["N", 0.8333, 0.6667, 0.4386], ["N", 0.8333, 0.1667, 0.4386], ["Ga", 0.0, 0.5, 0.3949], ["Ga", 0.1667, 0.8333, 0.3949], ["Ga", 0.0, 0.0, 0.3949], ["Ga", 0.1667, 0.3333, 0.3949], ["Ga", 0.3333, 0.6667, 0.3949], ["Ga", 0.3333, 0.1667, 0.3949], ["Ga", 0.5, 0.5, 0.3949], ["Ga", 0.6667, 0.8333, 0.3949], ["Ga", 0.5, 0.0, 0.3949], ["Ga", 0.6667, 0.3333, 0.3949], ["Ga", 0.8333, 0.6667, 0.3949], ["Ga", 0.8333, 0.1667, 0.3949], ["N", 0.1667, 0.6667, 0.3806], ["N", 0.3333, 1.0, 0.3806], ["N", 0.1667, 0.1667, 0.3806], ["N", 0.3333, 0.5, 0.3806], ["N", 0.5, 0.8333, 0.3806], ["N", 0.5, 0.3333, 0.3806], ["N", 0.6667, 0.6667, 0.3806], ["N", 0.8333, 1.0, 0.3806], ["N", 0.6667, 0.1667, 0.3806], ["N", 0.8333, 0.5, 0.3806], ["N", 0.0, 0.8333, 0.3806], ["N", 1.0, 0.3333, 0.3806], ["H", 0.3333, 1.0, 0.3578], ["H", 0.1667, 0.1667, 0.3578], ["H", 0.3333, 0.5, 0.3578], ["H", 0.5, 0.8333, 0.3578], ["H", 0.6667, 0.6667, 0.3578], ["H", 0.6667, 0.1667, 0.3578], ["H", 0.8333, 0.5, 0.3578], ["H", 0.0, 0.8333, 0.3578], ["H", 1.0, 0.3333, 0.3578], ["Ga", 0.0087, 0.5084, 0.9977], ["Ga", 0.1691, 0.834, 0.0012], ["Ga", 0.0, 0.0017, 0.9986], ["Ga", 0.1673, 0.3349, 0.0014], ["Ga", 0.3371, 0.6686, 0.0068], ["Ga", 0.3328, 0.1658, 0.0025], ["Ga", 0.4996, 0.4985, 0.0046], ["Ga", 0.6685, 0.8313, 0.9978], ["Ga", 0.499, 0.9961, 0.9988], ["Ga", 0.6615, 0.3319, 0.998], ["Ga", 0.8304, 0.662, 0.999], ["Ga", 0.83, 0.1664, 0.9976], ["N", 0.1668, 0.667, 0.0159], ["N", 0.335, 0.0002, 0.0147], ["N", 0.165, 0.1668, 0.0142], ["N", 0.3299, 0.4965, 0.0178], ["N", 0.5067, 0.8366, 0.0158], ["N", 0.501, 0.33, 0.0162], ["N", 0.6688, 0.6674, 0.0148], ["N", 0.8343, 0.0029, 0.0129], ["N", 0.6662, 0.1679, 0.0127], ["N", 0.8352, 0.4957, 0.0127], ["N", 0.9982, 0.8332, 0.0127], ["N", 0.9979, 0.3346, 0.0119], ["Ga", 0.1653, 0.6661, 0.059], ["Ga", 0.3343, 0.9998, 0.0582], ["Ga", 0.1661, 0.1665, 0.0582], ["Ga", 0.3326, 0.4987, 0.0601], ["Ga", 0.5028, 0.8354, 0.0587], ["Ga", 0.5009, 0.3325, 0.059], ["Ga", 0.6679, 0.6682, 0.0582], ["Ga", 0.8332, 0.0005, 0.0571], ["Ga", 0.6668, 0.1672, 0.057], ["Ga", 0.8334, 0.4988, 0.057], ["Ga", 0.9992, 0.8334, 0.0573], ["Ga", 0.999, 0.3337, 0.0571], ["N", 0.0, 0.5, 0.0723], ["N", 0.1667, 0.8333, 0.0723], ["N", 0.0, 0.0, 0.0723], ["N", 0.1667, 0.3333, 0.0723], ["N", 0.3333, 0.6667, 0.0723], ["N", 0.3333, 0.1667, 0.0723], ["N", 0.5, 0.5, 0.0723], ["N", 0.6667, 0.8333, 0.0723], ["N", 0.5, 0.0, 0.0723], ["N", 0.6667, 0.3333, 0.0723], ["N", 0.8333, 0.6667, 0.0723], ["N", 0.8333, 0.1667, 0.0723], ["Ga", 0.0, 0.5, 0.1161], ["Ga", 0.1667, 0.8333, 0.1161], ["Ga", 0.0, 0.0, 0.1161], ["Ga", 0.1667, 0.3333, 0.1161], ["Ga", 0.3333, 0.6667, 0.1161], ["Ga", 0.3333, 0.1667, 0.1161], ["Ga", 0.5, 0.5, 0.1161], ["Ga", 0.6667, 0.8333, 0.1161], ["Ga", 0.5, 0.0, 0.1161], ["Ga", 0.6667, 0.3333, 0.1161], ["Ga", 0.8333, 0.6667, 0.1161], ["Ga", 0.8333, 0.1667, 0.1161], ["N", 0.1667, 0.6667, 0.1304], ["N", 0.3333, 1.0, 0.1304], ["N", 0.1667, 0.1667, 0.1304], ["N", 0.3333, 0.5, 0.1304], ["N", 0.5, 0.8333, 0.1304], ["N", 0.5, 0.3333, 0.1304], ["N", 0.6667, 0.6667, 0.1304], ["N", 0.8333, 1.0, 0.1304], ["N", 0.6667, 0.1667, 0.1304], ["N", 0.8333, 0.5, 0.1304], ["N", 0.0, 0.8333, 0.1304], ["N", 1.0, 0.3333, 0.1304], ["Ga", 0.1667, 0.6667, 0.1741], ["Ga", 0.3333, 1.0, 0.1741], ["Ga", 0.1667, 0.1667, 0.1741], ["Ga", 0.3333, 0.5, 0.1741], ["Ga", 0.5, 0.8333, 0.1741], ["Ga", 0.5, 0.3333, 0.1741], ["Ga", 0.6667, 0.6667, 0.1741], ["Ga", 0.8333, 1.0, 0.1741], ["Ga", 0.6667, 0.1667, 0.1741], ["Ga", 0.8333, 0.5, 0.1741], ["Ga", 0.0, 0.8333, 0.1741], ["Ga", 1.0, 0.3333, 0.1741], ["N", 0.0, 0.5, 0.1884], ["N", 0.1667, 0.8333, 0.1884], ["N", 0.0, 0.0, 0.1884], ["N", 0.1667, 0.3333, 0.1884], ["N", 0.3333, 0.6667, 0.1884], ["N", 0.3333, 0.1667, 0.1884], ["N", 0.5, 0.5, 0.1884], ["N", 0.6667, 0.8333, 0.1884], ["N", 0.5, 0.0, 0.1884], ["N", 0.6667, 0.3333, 0.1884], ["N", 0.8333, 0.6667, 0.1884], ["N", 0.8333, 0.1667, 0.1884], ["Ga", 0.0, 0.5, 0.2322], ["Ga", 0.1667, 0.8333, 0.2322], ["Ga", 0.0, 0.0, 0.2322], ["Ga", 0.1667, 0.3333, 0.2322], ["Ga", 0.3333, 0.6667, 0.2322], ["Ga", 0.3333, 0.1667, 0.2322], ["Ga", 0.5, 0.5, 0.2322], ["Ga", 0.6667, 0.8333, 0.2322], ["Ga", 0.5, 0.0, 0.2322], ["Ga", 0.6667, 0.3333, 0.2322], ["Ga", 0.8333, 0.6667, 0.2322], ["Ga", 0.8333, 0.1667, 0.2322], ["N", 0.1667, 0.6667, 0.2465], ["N", 0.3333, 1.0, 0.2465], ["N", 0.1667, 0.1667, 0.2465], ["N", 0.3333, 0.5, 0.2465], ["N", 0.5, 0.8333, 0.2465], ["N", 0.5, 0.3333, 0.2465], ["N", 0.6667, 0.6667, 0.2465], ["N", 0.8333, 1.0, 0.2465], ["N", 0.6667, 0.1667, 0.2465], ["N", 0.8333, 0.5, 0.2465], ["N", 0.0, 0.8333, 0.2465], ["N", 1.0, 0.3333, 0.2465], ["H", 0.3333, 1.0, 0.2693], ["H", 0.1667, 0.1667, 0.2693], ["H", 0.3333, 0.5, 0.2693], ["H", 0.5, 0.8333, 0.2693], ["H", 0.6667, 0.6667, 0.2693], ["H", 0.6667, 0.1667, 0.2693], ["H", 0.8333, 0.5, 0.2693], ["H", 0.0, 0.8333, 0.2693], ["H", 1.0, 0.3333, 0.2693], ["Si", 0.6298, 0.0619, 0.7557], ["Hf", 0.3707, 0.3931, 0.7275], ["Hf", 0.124, 0.2477, 0.8613], ["O", 0.1791, 0.3714, 0.9579], ["O", 0.0113, 0.0337, 0.9568], ["Hf", 0.4777, 0.1517, 0.6958], ["Si", 0.352, 0.0751, 0.8764], ["O", 0.8129, 0.2341, 0.8959], ["Hf", 0.6574, 0.9971, 0.694], ["N", 0.1897, 0.0629, 0.8853], ["O", 0.4236, 0.5523, 0.6911], ["O", 0.5839, 0.4731, 0.7868], ["O", 0.0782, 0.4874, 0.8948], ["N", 0.092, 0.9866, 0.7611], ["Si", 0.0172, 0.9466, 0.8722], ["O", 0.8303, 0.1795, 0.9538], ["O", 0.5884, 0.6005, 0.732], ["N", 0.3217, 0.7049, 0.7263], ["O", 0.6141, 0.9125, 0.7427], ["O", 0.9396, 0.4347, 0.665], ["O", 0.3632, 0.6518, 0.9667], ["Si", 0.9551, 0.8713, 0.7422], ["O", 0.4506, 0.0949, 0.9052], ["O", 0.491, 0.7007, 0.8757], ["O", 0.6415, 0.2984, 0.8095], ["O", 0.296, 0.8125, 0.7975], ["O", 0.7712, 0.4133, 0.7464], ["O", 0.2867, 0.7355, 0.917], ["O", 0.9051, 0.9096, 0.899], ["O", 0.5937, 0.5071, 0.6616], ["O", 0.7701, 0.5866, 0.8653], ["Hf", 0.2827, 0.658, 0.7718], ["Hf", 0.8361, 0.3611, 0.7015], ["O", 0.847, 0.7296, 0.6672], ["Si", 0.1805, 0.1681, 0.679], ["O", 0.9201, 0.2635, 0.7213], ["Hf", 0.1738, 0.1466, 0.9264], ["Hf", 0.5229, 0.1005, 0.8242], ["O", 0.2346, 0.0093, 0.8094], ["Hf", 0.2829, 0.619, 0.8798], ["O", 0.1424, 0.7584, 0.7539], ["Hf", 0.0647, 0.3261, 0.7514], ["O", 0.0185, 0.8118, 0.858], ["O", 0.325, 0.1634, 0.6668], ["O", 0.2556, 0.279, 0.826], ["Hf", 0.6691, 0.7689, 0.7616], ["N", 0.0388, 0.0131, 0.6679], ["Hf", 0.7203, 0.4958, 0.8255], ["N", 0.6827, 0.8387, 0.9557], ["N", 0.053, 0.2147, 0.9075], ["O", 0.122, 0.8109, 0.6661], ["Hf", 0.3955, 0.479, 0.807], ["O", 0.7564, 0.8814, 0.7981], ["O", 0.3292, 0.1788, 0.9604], ["Hf", 0.5776, 0.3034, 0.7652], ["Hf", 0.8313, 0.9885, 0.9298], ["Hf", 0.9415, 0.5932, 0.88], ["N", 0.5034, 0.0673, 0.7768], ["Hf", 0.2811, 0.9692, 0.7639], ["O", 0.8, 0.1313, 0.6689], ["Hf", 0.5039, 0.8191, 0.9356], ["O", 0.215, 0.2042, 0.7139], ["O", 0.4539, 0.1951, 0.8529], ["N", 0.6319, 0.1411, 0.722], ["O", 0.6386, 0.8204, 0.6706], ["O", 0.5006, 0.996, 0.67], ["Hf", 0.8398, 0.0758, 0.8114], ["Hf", 0.1656, 0.8242, 0.8287], ["Hf", 0.0381, 0.4796, 0.8204], ["O", 0.0145, 0.1787, 0.7844], ["O", 0.0606, 0.5421, 0.9547], ["Hf", 0.9876, 0.3462, 0.9255], ["O", 0.8563, 0.7219, 0.7603], ["Si", 0.4603, 0.3298, 0.9463], ["N", 0.455, 0.4606, 0.9647], ["O", 0.8346, 0.461, 0.9155], ["O", 0.8427, 0.4044, 0.8512], ["Si", 0.1439, 0.7037, 0.9371], ["O", 0.5339, 0.5025, 0.8406], ["N", 0.6182, 0.3294, 0.9532], ["O", 0.0475, 0.7213, 0.9126], ["O", 0.8233, 0.8842, 0.7282], ["O", 0.5054, 0.3178, 0.7213], ["N", 0.5116, 0.9833, 0.9575], ["O", 0.7681, 0.1352, 0.7767], ["O", 0.819, 0.6205, 0.9594], ["Si", 0.3019, 0.5872, 0.6999], ["O", 0.1886, 0.8232, 0.9615], ["Si", 0.3406, 0.5052, 0.9521], ["O", 0.3795, 0.5639, 0.9185], ["Hf", 0.9404, 0.5879, 0.7616], ["O", 0.3635, 0.1919, 0.7669], ["N", 0.9338, 0.5969, 0.809], ["Hf", 0.5008, 0.5258, 0.8842], ["O", 0.2875, 0.4394, 0.8709], ["O", 0.9905, 0.0375, 0.8462], ["N", 0.696, 0.1041, 0.8405], ["O", 0.2574, 0.6439, 0.6704], ["O", 0.1342, 0.6443, 0.8522], ["Hf", 0.1888, 0.1602, 0.7879], ["Hf", 0.6196, 0.1343, 0.9278], ["O", 0.3152, 0.9728, 0.7183], ["Si", 0.7352, 0.4962, 0.9361], ["N", 0.0671, 0.4875, 0.7739], ["Hf", 0.6443, 0.6564, 0.6896], ["O", 0.0176, 0.8283, 0.7124], ["O", 0.2536, 0.545, 0.8176], ["O", 0.9935, 0.5683, 0.716], ["O", 0.6284, 0.5223, 0.916], ["N", 0.9748, 0.2784, 0.8409], ["O", 0.1755, 0.2976, 0.6642], ["O", 0.2031, 0.4382, 0.717], ["N", 0.2791, 0.3761, 0.7681], ["O", 0.3313, 0.935, 0.8569], ["Hf", 0.177, 0.7516, 0.7079], ["O", 0.4705, 0.6659, 0.7814], ["Si", 0.0038, 0.853, 0.6772], ["Si", 0.821, 0.2462, 0.8592], ["O", 0.3779, 0.3126, 0.9142], ["O", 0.6509, 0.2936, 0.6717], ["O", 0.6524, 0.977, 0.9102]]}, "structure_after_r2scan": {"lattice_angstrom": [[9.567, 5.524, 0.0], [-9.567, 5.524, 0.0], [0.0, 0.0, 44.748]], "sites_fractional": [["Ga", 0.9934, 0.4924, 0.6277], ["Ga", 0.1628, 0.8282, 0.6243], ["Ga", 0.0029, 0.0045, 0.6257], ["Ga", 0.1678, 0.3299, 0.625], ["Ga", 0.3237, 0.661, 0.629], ["Ga", 0.3334, 0.1645, 0.624], ["Ga", 0.5063, 0.4976, 0.6267], ["Ga", 0.6637, 0.833, 0.627], ["Ga", 0.5021, 0.9997, 0.6278], ["Ga", 0.6665, 0.3334, 0.6307], ["Ga", 0.828, 0.6671, 0.6258], ["Ga", 0.8339, 0.1683, 0.6286], ["N", 0.1607, 0.6601, 0.6126], ["N", 0.3335, 0.9952, 0.613], ["N", 0.1686, 0.1646, 0.6099], ["N", 0.3378, 0.5021, 0.6142], ["N", 0.4936, 0.8287, 0.6142], ["N", 0.5014, 0.3297, 0.6123], ["N", 0.6658, 0.6712, 0.6114], ["N", 0.8318, 0.9992, 0.6134], ["N", 0.6669, 0.1671, 0.6134], ["N", 0.8282, 0.5, 0.6136], ["N", 0.9981, 0.833, 0.6116], ["N", 0.0005, 0.3295, 0.6123], ["Ga", 0.1656, 0.6648, 0.569], ["Ga", 0.334, 0.9995, 0.5689], ["Ga", 0.1667, 0.1663, 0.5676], ["Ga", 0.3346, 0.5009, 0.5697], ["Ga", 0.4988, 0.8325, 0.5698], ["Ga", 0.5015, 0.3333, 0.569], ["Ga", 0.6669, 0.6678, 0.5685], ["Ga", 0.833, 0.0003, 0.5695], ["Ga", 0.6671, 0.1675, 0.5699], ["Ga", 0.8319, 0.4994, 0.5697], ["Ga", 0.9993, 0.8334, 0.5685], ["Ga", 0.9994, 0.3323, 0.5691], ["N", 0.0, 0.5, 0.5547], ["N", 0.1667, 0.8333, 0.5547], ["N", 0.0, 0.0, 0.5547], ["N", 0.1667, 0.3333, 0.5547], ["N", 0.3333, 0.6667, 0.5547], ["N", 0.3333, 0.1667, 0.5547], ["N", 0.5, 0.5, 0.5547], ["N", 0.6667, 0.8333, 0.5547], ["N", 0.5, 0.0, 0.5547], ["N", 0.6667, 0.3333, 0.5547], ["N", 0.8333, 0.6667, 0.5547], ["N", 0.8333, 0.1667, 0.5547], ["Ga", 0.0, 0.5, 0.5109], ["Ga", 0.1667, 0.8333, 0.5109], ["Ga", 0.0, 0.0, 0.5109], ["Ga", 0.1667, 0.3333, 0.5109], ["Ga", 0.3333, 0.6667, 0.5109], ["Ga", 0.3333, 0.1667, 0.5109], ["Ga", 0.5, 0.5, 0.5109], ["Ga", 0.6667, 0.8333, 0.5109], ["Ga", 0.5, 0.0, 0.5109], ["Ga", 0.6667, 0.3333, 0.5109], ["Ga", 0.8333, 0.6667, 0.5109], ["Ga", 0.8333, 0.1667, 0.5109], ["N", 0.1667, 0.6667, 0.4966], ["N", 0.3333, 1.0, 0.4966], ["N", 0.1667, 0.1667, 0.4966], ["N", 0.3333, 0.5, 0.4966], ["N", 0.5, 0.8333, 0.4966], ["N", 0.5, 0.3333, 0.4966], ["N", 0.6667, 0.6667, 0.4966], ["N", 0.8333, 1.0, 0.4966], ["N", 0.6667, 0.1667, 0.4966], ["N", 0.8333, 0.5, 0.4966], ["N", 0.0, 0.8333, 0.4966], ["N", 1.0, 0.3333, 0.4966], ["Ga", 0.1667, 0.6667, 0.4529], ["Ga", 0.3333, 1.0, 0.4529], ["Ga", 0.1667, 0.1667, 0.4529], ["Ga", 0.3333, 0.5, 0.4529], ["Ga", 0.5, 0.8333, 0.4529], ["Ga", 0.5, 0.3333, 0.4529], ["Ga", 0.6667, 0.6667, 0.4529], ["Ga", 0.8333, 1.0, 0.4529], ["Ga", 0.6667, 0.1667, 0.4529], ["Ga", 0.8333, 0.5, 0.4529], ["Ga", 0.0, 0.8333, 0.4529], ["Ga", 1.0, 0.3333, 0.4529], ["N", 0.0, 0.5, 0.4386], ["N", 0.1667, 0.8333, 0.4386], ["N", 0.0, 0.0, 0.4386], ["N", 0.1667, 0.3333, 0.4386], ["N", 0.3333, 0.6667, 0.4386], ["N", 0.3333, 0.1667, 0.4386], ["N", 0.5, 0.5, 0.4386], ["N", 0.6667, 0.8333, 0.4386], ["N", 0.5, 0.0, 0.4386], ["N", 0.6667, 0.3333, 0.4386], ["N", 0.8333, 0.6667, 0.4386], ["N", 0.8333, 0.1667, 0.4386], ["Ga", 0.0, 0.5, 0.3949], ["Ga", 0.1667, 0.8333, 0.3949], ["Ga", 0.0, 0.0, 0.3949], ["Ga", 0.1667, 0.3333, 0.3949], ["Ga", 0.3333, 0.6667, 0.3949], ["Ga", 0.3333, 0.1667, 0.3949], ["Ga", 0.5, 0.5, 0.3949], ["Ga", 0.6667, 0.8333, 0.3949], ["Ga", 0.5, 0.0, 0.3949], ["Ga", 0.6667, 0.3333, 0.3949], ["Ga", 0.8333, 0.6667, 0.3949], ["Ga", 0.8333, 0.1667, 0.3949], ["N", 0.1667, 0.6667, 0.3806], ["N", 0.3333, 1.0, 0.3806], ["N", 0.1667, 0.1667, 0.3806], ["N", 0.3333, 0.5, 0.3806], ["N", 0.5, 0.8333, 0.3806], ["N", 0.5, 0.3333, 0.3806], ["N", 0.6667, 0.6667, 0.3806], ["N", 0.8333, 1.0, 0.3806], ["N", 0.6667, 0.1667, 0.3806], ["N", 0.8333, 0.5, 0.3806], ["N", 0.0, 0.8333, 0.3806], ["N", 1.0, 0.3333, 0.3806], ["H", 0.3333, 1.0, 0.3578], ["H", 0.1667, 0.1667, 0.3578], ["H", 0.3333, 0.5, 0.3578], ["H", 0.5, 0.8333, 0.3578], ["H", 0.6667, 0.6667, 0.3578], ["H", 0.6667, 0.1667, 0.3578], ["H", 0.8333, 0.5, 0.3578], ["H", 0.0, 0.8333, 0.3578], ["H", 1.0, 0.3333, 0.3578], ["Ga", 0.0097, 0.5107, 0.9981], ["Ga", 0.1698, 0.8364, 0.0015], ["Ga", 0.0015, 0.0039, 0.999], ["Ga", 0.166, 0.3364, 0.0031], ["Ga", 0.3401, 0.6714, 0.0053], ["Ga", 0.3324, 0.1666, 0.002], ["Ga", 0.4989, 0.4989, 0.0034], ["Ga", 0.6701, 0.8334, 0.9973], ["Ga", 0.5008, 0.9995, 0.9974], ["Ga", 0.662, 0.3343, 0.9978], ["Ga", 0.8314, 0.664, 0.999], ["Ga", 0.8325, 0.1692, 0.998], ["N", 0.1701, 0.6698, 0.0156], ["N", 0.3367, 0.0026, 0.0145], ["N", 0.1664, 0.1686, 0.0147], ["N", 0.3318, 0.4999, 0.0176], ["N", 0.5079, 0.8395, 0.015], ["N", 0.5007, 0.3313, 0.0158], ["N", 0.6682, 0.6678, 0.0144], ["N", 0.8355, 0.0047, 0.0131], ["N", 0.6675, 0.1703, 0.0124], ["N", 0.8358, 0.4976, 0.0128], ["N", 0.9986, 0.8347, 0.013], ["N", 0.9973, 0.3371, 0.0132], ["Ga", 0.1662, 0.6664, 0.0588], ["Ga", 0.3349, 0.0003, 0.058], ["Ga", 0.1664, 0.1664, 0.0584], ["Ga", 0.3333, 0.4997, 0.0599], ["Ga", 0.5028, 0.8359, 0.0581], ["Ga", 0.5008, 0.3328, 0.0587], ["Ga", 0.6675, 0.668, 0.0578], ["Ga", 0.8332, 0.0007, 0.057], ["Ga", 0.6666, 0.1674, 0.0567], ["Ga", 0.8333, 0.4989, 0.057], ["Ga", 0.9991, 0.8335, 0.0574], ["Ga", 0.9983, 0.3338, 0.0575], ["N", 0.0, 0.5, 0.0723], ["N", 0.1667, 0.8333, 0.0723], ["N", 0.0, 0.0, 0.0723], ["N", 0.1667, 0.3333, 0.0723], ["N", 0.3333, 0.6667, 0.0723], ["N", 0.3333, 0.1667, 0.0723], ["N", 0.5, 0.5, 0.0723], ["N", 0.6667, 0.8333, 0.0723], ["N", 0.5, 0.0, 0.0723], ["N", 0.6667, 0.3333, 0.0723], ["N", 0.8333, 0.6667, 0.0723], ["N", 0.8333, 0.1667, 0.0723], ["Ga", 0.0, 0.5, 0.1161], ["Ga", 0.1667, 0.8333, 0.1161], ["Ga", 0.0, 0.0, 0.1161], ["Ga", 0.1667, 0.3333, 0.1161], ["Ga", 0.3333, 0.6667, 0.1161], ["Ga", 0.3333, 0.1667, 0.1161], ["Ga", 0.5, 0.5, 0.1161], ["Ga", 0.6667, 0.8333, 0.1161], ["Ga", 0.5, 0.0, 0.1161], ["Ga", 0.6667, 0.3333, 0.1161], ["Ga", 0.8333, 0.6667, 0.1161], ["Ga", 0.8333, 0.1667, 0.1161], ["N", 0.1667, 0.6667, 0.1304], ["N", 0.3333, 1.0, 0.1304], ["N", 0.1667, 0.1667, 0.1304], ["N", 0.3333, 0.5, 0.1304], ["N", 0.5, 0.8333, 0.1304], ["N", 0.5, 0.3333, 0.1304], ["N", 0.6667, 0.6667, 0.1304], ["N", 0.8333, 1.0, 0.1304], ["N", 0.6667, 0.1667, 0.1304], ["N", 0.8333, 0.5, 0.1304], ["N", 0.0, 0.8333, 0.1304], ["N", 1.0, 0.3333, 0.1304], ["Ga", 0.1667, 0.6667, 0.1741], ["Ga", 0.3333, 1.0, 0.1741], ["Ga", 0.1667, 0.1667, 0.1741], ["Ga", 0.3333, 0.5, 0.1741], ["Ga", 0.5, 0.8333, 0.1741], ["Ga", 0.5, 0.3333, 0.1741], ["Ga", 0.6667, 0.6667, 0.1741], ["Ga", 0.8333, 1.0, 0.1741], ["Ga", 0.6667, 0.1667, 0.1741], ["Ga", 0.8333, 0.5, 0.1741], ["Ga", 0.0, 0.8333, 0.1741], ["Ga", 1.0, 0.3333, 0.1741], ["N", 0.0, 0.5, 0.1884], ["N", 0.1667, 0.8333, 0.1884], ["N", 0.0, 0.0, 0.1884], ["N", 0.1667, 0.3333, 0.1884], ["N", 0.3333, 0.6667, 0.1884], ["N", 0.3333, 0.1667, 0.1884], ["N", 0.5, 0.5, 0.1884], ["N", 0.6667, 0.8333, 0.1884], ["N", 0.5, 0.0, 0.1884], ["N", 0.6667, 0.3333, 0.1884], ["N", 0.8333, 0.6667, 0.1884], ["N", 0.8333, 0.1667, 0.1884], ["Ga", 0.0, 0.5, 0.2322], ["Ga", 0.1667, 0.8333, 0.2322], ["Ga", 0.0, 0.0, 0.2322], ["Ga", 0.1667, 0.3333, 0.2322], ["Ga", 0.3333, 0.6667, 0.2322], ["Ga", 0.3333, 0.1667, 0.2322], ["Ga", 0.5, 0.5, 0.2322], ["Ga", 0.6667, 0.8333, 0.2322], ["Ga", 0.5, 0.0, 0.2322], ["Ga", 0.6667, 0.3333, 0.2322], ["Ga", 0.8333, 0.6667, 0.2322], ["Ga", 0.8333, 0.1667, 0.2322], ["N", 0.1667, 0.6667, 0.2465], ["N", 0.3333, 1.0, 0.2465], ["N", 0.1667, 0.1667, 0.2465], ["N", 0.3333, 0.5, 0.2465], ["N", 0.5, 0.8333, 0.2465], ["N", 0.5, 0.3333, 0.2465], ["N", 0.6667, 0.6667, 0.2465], ["N", 0.8333, 1.0, 0.2465], ["N", 0.6667, 0.1667, 0.2465], ["N", 0.8333, 0.5, 0.2465], ["N", 0.0, 0.8333, 0.2465], ["N", 1.0, 0.3333, 0.2465], ["H", 0.3333, 1.0, 0.2693], ["H", 0.1667, 0.1667, 0.2693], ["H", 0.3333, 0.5, 0.2693], ["H", 0.5, 0.8333, 0.2693], ["H", 0.6667, 0.6667, 0.2693], ["H", 0.6667, 0.1667, 0.2693], ["H", 0.8333, 0.5, 0.2693], ["H", 0.0, 0.8333, 0.2693], ["H", 1.0, 0.3333, 0.2693], ["Si", 0.6303, 0.0598, 0.7556], ["Hf", 0.3776, 0.3959, 0.7278], ["Hf", 0.1384, 0.2563, 0.8607], ["O", 0.1709, 0.3781, 0.9617], ["O", 0.0148, 0.0378, 0.9577], ["Hf", 0.4815, 0.152, 0.696], ["Si", 0.3724, 0.0903, 0.8742], ["O", 0.8319, 0.2406, 0.8972], ["Hf", 0.6638, 0.997, 0.6941], ["N", 0.2076, 0.0709, 0.8817], ["O", 0.4314, 0.5565, 0.6912], ["O", 0.583, 0.4694, 0.7889], ["O", 0.0774, 0.4935, 0.8961], ["N", 0.0938, 0.9926, 0.7594], ["Si", 0.0337, 0.9545, 0.8707], ["O", 0.8434, 0.1852, 0.9542], ["O", 0.5916, 0.5974, 0.7327], ["N", 0.3226, 0.7012, 0.7262], ["O", 0.6182, 0.9119, 0.7427], ["O", 0.9404, 0.433, 0.6649], ["O", 0.3769, 0.6566, 0.9652], ["Si", 0.9564, 0.873, 0.7413], ["O", 0.4708, 0.1108, 0.903], ["O", 0.4941, 0.7133, 0.888], ["O", 0.6605, 0.3016, 0.8077], ["O", 0.2986, 0.8158, 0.797], ["O", 0.7716, 0.4174, 0.7453], ["O", 0.2884, 0.7395, 0.9193], ["O", 0.9452, 0.9356, 0.9014], ["O", 0.6014, 0.5127, 0.6618], ["O", 0.7786, 0.5924, 0.8651], ["Hf", 0.2877, 0.6599, 0.7723], ["Hf", 0.8383, 0.3603, 0.7019], ["O", 0.8519, 0.7315, 0.6669], ["Si", 0.1877, 0.1693, 0.6788], ["O", 0.9228, 0.2637, 0.7218], ["Hf", 0.1734, 0.1292, 0.9246], ["Hf", 0.5459, 0.108, 0.8231], ["O", 0.2254, 0.0069, 0.8086], ["Hf", 0.2764, 0.6208, 0.8822], ["O", 0.1449, 0.7604, 0.7535], ["Hf", 0.0711, 0.3324, 0.7512], ["O", 0.026, 0.8151, 0.8574], ["O", 0.3302, 0.1622, 0.6662], ["O", 0.2645, 0.2797, 0.8255], ["Hf", 0.6725, 0.7679, 0.7621], ["N", 0.0451, 0.0143, 0.6677], ["Hf", 0.7219, 0.4945, 0.8263], ["N", 0.6885, 0.8446, 0.9553], ["N", 0.0772, 0.2267, 0.9078], ["O", 0.1259, 0.8107, 0.6659], ["Hf", 0.3982, 0.4824, 0.8083], ["O", 0.7645, 0.882, 0.7981], ["O", 0.327, 0.1745, 0.9597], ["Hf", 0.5807, 0.3038, 0.7654], ["Hf", 0.8396, 0.9956, 0.9306], ["Hf", 0.9446, 0.5944, 0.8803], ["N", 0.5032, 0.0669, 0.7763], ["Hf", 0.2817, 0.9708, 0.7634], ["O", 0.8046, 0.1313, 0.6689], ["Hf", 0.5127, 0.8284, 0.9336], ["O", 0.2251, 0.2062, 0.7134], ["O", 0.474, 0.2075, 0.8502], ["N", 0.6375, 0.1413, 0.7219], ["O", 0.6432, 0.8208, 0.6702], ["O", 0.5059, 0.9946, 0.6701], ["Hf", 0.848, 0.0753, 0.8119], ["Hf", 0.1826, 0.8348, 0.8296], ["Hf", 0.0399, 0.4825, 0.8198], ["O", 0.0182, 0.1857, 0.7846], ["O", 0.0633, 0.5499, 0.9557], ["Hf", 0.008, 0.3499, 0.927], ["O", 0.8597, 0.726, 0.7602], ["Si", 0.4575, 0.3254, 0.9456], ["N", 0.4483, 0.4555, 0.9635], ["O", 0.8303, 0.4634, 0.9152], ["O", 0.8473, 0.4044, 0.8524], ["Si", 0.1437, 0.7094, 0.9381], ["O", 0.5394, 0.5192, 0.8429], ["N", 0.619, 0.3336, 0.9532], ["O", 0.0508, 0.7259, 0.9127], ["O", 0.8204, 0.8764, 0.7259], ["O", 0.5098, 0.3164, 0.7213], ["N", 0.5208, 0.9955, 0.956], ["O", 0.762, 0.1269, 0.7786], ["O", 0.8205, 0.6243, 0.9595], ["Si", 0.3059, 0.5862, 0.6995], ["O", 0.1874, 0.8325, 0.9617], ["Si", 0.3322, 0.5005, 0.9522], ["O", 0.3277, 0.516, 0.9171], ["Hf", 0.9424, 0.5893, 0.7612], ["O", 0.3668, 0.1955, 0.7666], ["N", 0.9286, 0.5895, 0.8084], ["Hf", 0.4966, 0.5287, 0.8863], ["O", 0.2959, 0.4583, 0.8655], ["O", 0.9962, 0.042, 0.846], ["N", 0.711, 0.1073, 0.8421], ["O", 0.2631, 0.644, 0.6699], ["O", 0.14, 0.6473, 0.8522], ["Hf", 0.1906, 0.163, 0.787], ["Hf", 0.6351, 0.1488, 0.9271], ["O", 0.3197, 0.9739, 0.7183], ["Si", 0.735, 0.501, 0.9361], ["N", 0.0691, 0.4916, 0.7733], ["Hf", 0.6513, 0.6601, 0.6904], ["O", 0.0206, 0.8277, 0.7123], ["O", 0.2558, 0.5511, 0.8149], ["O", 0.9968, 0.568, 0.7154], ["O", 0.6316, 0.5331, 0.9162], ["N", 0.988, 0.2864, 0.8417], ["O", 0.1845, 0.2994, 0.6638], ["O", 0.207, 0.4359, 0.716], ["N", 0.2832, 0.3818, 0.768], ["O", 0.3526, 0.9479, 0.8557], ["Hf", 0.1803, 0.7511, 0.708], ["O", 0.4777, 0.6694, 0.7818], ["Si", 0.0088, 0.8539, 0.6771], ["Si", 0.8357, 0.2511, 0.8604], ["O", 0.3837, 0.3073, 0.9126], ["O", 0.6524, 0.2924, 0.6714], ["O", 0.6669, 0.9877, 0.9103]]}, "definitions": "The barrier for holes is the channel's valence edge less the insulator's, and that for electrons is the insulator's conduction edge less the channel's. By our own rule, the glass's valence edge passes over one filled level for every 20 anions, which in oxides usually puts it 0.2 to 0.7 eV under the highest, and with nitrogen can put it further. Its conduction edge passes over up to as many empty levels that are spread over fewer than ten atoms.", "run_times": ["r²SCAN and HSE06 on the channel's crystal (4 atoms): 11 s on 16 vCPUs (Intel Xeon).", "melt, quench and vibrations of the glass with PET-MAD, 6 runs (104 atoms): 2,120 to 2,513 s each on 4 vCPUs (AMD EPYC).", "r²SCAN relaxation of the glass in the DFT code, 6 runs (104 atoms): 270 to 1,382 s each on 16 vCPUs (Intel Xeon).", "levels of the glass in the DFT code, once with HSE06 and twice with dielectric-dependent PBE0, 6 runs (104 atoms): 652 to 1,276 s each on 16 vCPUs (Intel Xeon).", "melt and quench of the insulator on the channel with PET-MAD, 10 runs (289 atoms): 601 to 1,875 s each on 16 vCPUs (AMD EPYC, Intel Xeon).", "r²SCAN relaxation of the stack in the DFT code, 10 runs (379 atoms): 541 to 1,577 s each on 16 vCPUs (Intel Xeon)."]}